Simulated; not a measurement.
{"film": "HfSi", "face": "HfSi(210)", "precursor": "HfCpCl3", "co_reactants": ["SiH4", "H2"], "abbreviations": {"CpH": "cyclopentadiene, C5H6", "Cp": "cyclopentadienyl, C5H5"}, "about": "A calculated cycle of thermal atomic layer deposition (ALD), in growth on one face of the film itself, so it says nothing of nucleation on another material. Its values are calculated, and use a measurement only where they say so. The precursor and the process may never have been tried, and volatility wasn't calculated. * marks an adsorbed species, (g) a gas and (s) a solid. Formulas show which atoms are joined, and no multiple bonds.", "caveat": "In rev-vdW-DF2's tests of this slab with Cl, CO and an adatom, a finer k-mesh than the energies' moved an energy of adsorption by up to 0.004 eV (0.2%), a wider cell (where the site was the same) by 0.009 eV (0.5%), and more held layers by 0.07 eV (4.1%), where the percentages are of those energies' mean size.", "series": ["Thermal ALD on HfSi(210) with SiH4 and then H2, in which the metal's precursor changes", "Thermal ALD on HfSi(210) from HfCpCl3, in which the co-reactant changes", "Thermal ALD from HfCpCl3 and SiH4 and then H2, in which the film or its face changes"], "conditions": "HfCpCl3 at 10 Pa for 2 s, then SiH4 at 100 Pa for 10 s, then H2 at 100 Pa for 10 s, each followed by 5 s in vacuum.", "method": {"slab": "The slab was cut from the crystal at rev-vdW-DF2's lattice (a = 6.878, b = 3.778, c = 5.234 Å), and is 6.0 Å thick, with its lowest 42% of atoms held and Si outermost. In rev-vdW-DF2 it had the lowest surface energy of 39 endings of 9 low-index faces that aren't polar, each in its smallest cell, at chemical potentials midway between those of the film's equilibria with its two neighbouring solids.", "dft": "Plane-wave PAW DFT in our DFT code. Each adsorbed fragment and each step was calculated alone on a slab about 11 to 14 Å wide. Learned potentials proposed poses and paths, and rev-vdW-DF2 gave the structures and the adsorbates' harmonic vibrations. r²SCAN+rVV10, optB88-vdW and RPBE are single points on those. optB88-vdW is close kin to rev-vdW-DF2, so their agreement shows little. RPBE has no dispersion, and can leave a molecule unbound on those structures, which acts as a false barrier to its landing, so its kinetics means little for bulky precursors.", "network": "The steps were listed by rule: the loss of each ligand, the scissions of small fragments, chosen transfers of H and of ligands, and the ways to volatile products. A step outside that list may be faster. A metal complex or silane that any of our cycles doses is taken only in the pose in which it lands, even where a step makes it on the face. Some have a form that is lower by 0.2 to about 2 eV, so such a step can be far too slow. A larger ligand breaks down only by the one or two routes that a rough search with the learned potential PET-MAD found easiest, and takes H in one order. That choice matters: for one Ru precursor, adding other cycles' carbon fragments cut the growth 7 to 600 times, and the precursor's own deposition thousands of times.", "rates": "Harmonic transition-state theory, on the adsorbates' own modes less a saddle's lowest, with those under 50 cm⁻¹ raised to that, and ideal gases with their full entropy. There's no tunnelling, and equivalent paths count once. Diffusion and a molecule's landing in its adsorbed state are assumed to have no barrier. An atom joins or leaves a solid, with no barrier, as a bare adatom. On a flat face a lone one usually lies well above the solid, so the last ligand may leave more easily at a real step or island. A metal atom can also do so with one of the face's O, as at a kink, and in a further run with one halogen. Either can give etching, which may or may not be real. Where DFT's layers of a compound film's own elements, or of Al or Zn, gather into islands, atoms also pass straight between those and the solids, which can speed etching as well as growth, though a step's values are a lone adatom's. Other atoms first have to leave theirs.", "simulation": "Our own mean-field rate equations, with 15 sites a nm² and nothing fitted to measurements, ran from the clean face for up to 100 cycles. Residues can go on building up for thousands, so even a growth that isn't marked as still changing may later fall, or stop. By-products never return, one with a metal, Si or B but no C or H leaves no faster than its vapour pressure in that functional allows (where it isn't also a reactant, and the calculated solids and 100 Pa of O2 can make it up; RPBE's is often many powers of ten above the others', and can give false etching), and the face keeps its structure. In a cycle, residues stay on top and block the face, and a solid that their chemical potentials favour is only noted. The precursor was also run by itself, on the steps that all its cycles on this face share, and once more with its metal's carbides, nitrides, oxides and phosphides free to grow and one atomic layer of the film within reach. Any carbon of its own can also become graphite, with no barrier, in a third such run, and in no other. In those three its own O, and its N except on a nitride, are crowded as its other fragments are. No other solid has a surface of its own, so the model can miss the growth of an oxide that ends a real window. The cycles ended sooner only where they repeated exactly, or were very slow to integrate. Any others are marked as still changing if their deposit varied by over 5% plus 0.005 atoms a nm² in the last 30, unless they swing. A swing's mean can depend on the time steps. The metal and each calculated compound of the film's two elements can grow, with no barrier to nucleation or to mixing, though a bare metal atom reaches a compound only through its pure solid, and one atomic layer of the earlier film can react in each cycle, or in the whole of a reactant's run by itself. Many windows rest on that depth. Si or B that nothing takes up stays adsorbed, so its dose limits itself by assumption. Bare foreign adatoms that are under 1e-20 a site name no solid, unless the face also holds islands of them, or bare carbon chains.", "crowding": "A fragment's binding weakens as in DFT's layers of it, or of one with the same two or more atoms other than H, and steeply beyond the densest, which a small cell can make too sharp for a large ligand. Any other, and NH3, is raised by the layer's spreading pressure times its van der Waals footprint, and if it's volatile by at most its binding. Any attraction in DFT's layers is left out, unless single atoms gather into islands. A gas with a calculated vapour pressure counts as volatile above 1e-4 Pa, a sharp switch that can itself start or stop the growth. Only this cycle's own layers lend their curves, so another cycle on this face may crowd the same fragment differently. A molecule that may lie on top of the layer takes almost no room, so one that evaporates slowly can pile up past a layer. A metal complex's saddle is raised as its reactants are, and any other by the mean of its two sides. There are no hydrogen bonds between unlike species, so NH3 and H2O are hindered too much. In 5678 of our rev-vdW-DF2 calculations of a fragment or a saddle in a layer of another, made after this rule was chosen, the mean rise was 0.52 eV, and 0.80 eV by this rule, whose mean error was 0.50 eV (77% of the rises' mean size). 40% of those layers were of O, CO, Cl or F, and 75% on pure metals. A full layer can jam, since a step's products need their whole size in it, which can give a false lack of growth. Growth can be very sensitive to those sizes: making one residue 7% smaller cut one cycle's a hundredfold, and giving fragments that differ only in H their own sizes, in place of one, moved some onsets by over 200 K, in several functionals alike. The model also assumes that H crowds only H, that bare metal atoms crowd only each other, that a co-reactant's own O, N, halogen, Si, B, Al or Zn species crowd only each other (but for O beside a halide or oxide precursor), and that all the rest crowd each other. In DFT's layers those groups do crowd each other. The assumption stands in for a real layer's defects and for reactions on top of it, so the groups' amounts can add up to more than a real face holds. One further run has a single group. Where a layer was calculated in two cells, and its lone fragment binds more strongly in the wider one than in the narrower, that gain is left out, as is any smaller repulsion."}, "checks_against_measurements": ["This model missed our pass mark against published processes (70% of each outcome right, and temperatures within 50 K, better than guessing their median and 75% in order). So did an earlier version, whose cases guided its changes. It ran at its own doses, on flat faces, and is fitted to no case, but wasn't built blind to any. Growth counted, self-limited or not, at any temperature that the paper tried, unless one foreign solid stayed favoured. The figures are rev-vdW-DF2's. Its new cases are too few for a pass. Of 6 processes that grew the metal, it grew it in 3, but all of those are just old cases with one more dose. In 6 that grew an oxide or a nitride, it grew no metal, but nothing else either. For 7 precursors, its temperatures of decomposition were a mean 219 K from the published ones (42% of the absolute temperature; +162 K with its sign), or 120 K (23%; +40 K) if their carbon can become graphite, against 85 K for guessing their median. Many of the published ones are only upper bounds, and one is disputed. On the old cases, which are no test of the changes, it grew the metal in 19 of the 24 that did (RPBE in 4, and rev-vdW-DF2 in 2 if every adsorbate crowds every other), and wrongly in 3 of the 11 that didn't. It was off by 78 K (16%; +58 K) in 18 lowest reported temperatures of growth, against 47 K for guessing, and by 267 K (50%; +255 K) in 8 of decomposition, or 126 K (24%; +37 K) with graphite, against 86 K. Temperatures outside 50 to 650 °C count as those ends, and without graphite 9 of the 15 precursors didn't decompose below 650 °C. Most of the processes that grew the metal burn the ligands of Ru, Rh or Ir, and none confirms the model's growth from a chloride, or of a silicide or an aluminide.", "The model also missed our pass mark on published processes for Co, Cu, Ni, Pt, W and four nitrides, with no silicide or aluminide among them. They were listed beforehand, but the model was then changed after runs on closely related cycles, and a few weren't calculated. In rev-vdW-DF2 it grew the metal in 13 of 15 that did (7 if every adsorbate crowds every other, and 4 in RPBE), though two of those were only a Cu precursor's own decomposition. The count stayed at 13 until more of nitrogen's steps were added, which made it 14, but that came after these results had been seen, so the gain is no test. It grew the metal in just 2 of 12 more that had been set aside as poorer tests. It grew a conducting nitride in 2 of 10 that did, and only from 450 °C. Of 28 that gave an oxide, another nitride or nothing, it wrongly grew the conductor in 11 (4 with that crowding), and nothing in 14. With O₂ or O₃ as the only co-reactant, all 12 processes of Co, Cu, Ni and W really gave oxides, but it gave the metal in 7. It was off by a mean 122 K (23% of the absolute temperature; +89 K with its sign) in 11 lowest reported temperatures of growth, most of all on the nitrides, against 79 K for guessing their median. In 11 temperatures of decomposition, many only bounds and none on Cu or Ni, it was off by 264 K (51%; +264 K), or 135 K (26%; +84 K) with graphite, against 66 K. Those figures count as 650 °C the 2 that didn't grow below that, and the 7 that didn't decompose (1 with graphite).", "Against the tabulated enthalpies of 26 whole reactions of 12 precursors (halides, carbonyls and RuO₄), for each molecule of precursor, the mean absolute error was 1.57 eV (47% of the mean size) in rev-vdW-DF2, 1.59 (47%) in r²SCAN+rVV10, 1.94 (57%) in optB88-vdW and 1.76 (52%) in RPBE. Every one was too far uphill in every method, so the methods' spread doesn't show this error. VASP repeated three of them in all but RPBE, and was a further 0.05 to 0.36 eV uphill (2% to 13% of the error). In rev-vdW-DF2, 93 differences between them of over 0.3 eV (5.1 on average) were 15% off, and 95% had the right sign. So rev-vdW-DF2 missed our pass mark (0.5 eV and 15%). For 3 that burn two precursors' ligands, the mean absolute error was 5.53 eV (8.9% of the mean size) in rev-vdW-DF2, 4.46 (7.1%) in r²SCAN+rVV10, 5.67 (9.1%) in optB88-vdW and 4.88 (7.8%) in RPBE. So rev-vdW-DF2 missed our pass mark (the same).", "Against 15 barriers of small molecules on Ru, Rh, Ir and NiAl, derived from measurements (three are those of functionals that match molecular beams, one of them RPBE), the mean absolute error was 0.41 eV (46% of the mean size) in rev-vdW-DF2, 0.50 (55%) in r²SCAN+rVV10, 0.35 (39%) in optB88-vdW and 0.16 (18%) in RPBE. On average rev-vdW-DF2 put the 7 from the gas 0.56 eV (77%) too low, the 5 splittings on the surface 0.29 eV (31%) too low and the 3 recombinations 0.28 eV (22%) too high. In rev-vdW-DF2, 29 differences between them of over 0.2 eV (0.87 on average) were 58% off, and 86% had the right sign. So rev-vdW-DF2 missed our pass mark (0.2 eV and 25%, with differences under 50% off and 85% right in sign). RPBE met it. Trends between faces are barely tested. No measured case had a halogen, a precursor or a large ligand, or was on Mo or a silicide.", "Against 9 binding energies of H, O and small molecules on Ru, Rh and Ir, derived from measurements, the mean absolute error was 0.33 eV (29% of the mean size) in rev-vdW-DF2, 0.49 (43%) in r²SCAN+rVV10, 0.33 (29%) in optB88-vdW and 0.29 (25%) in RPBE. In rev-vdW-DF2, all of them were too strong. RPBE's error is mostly that of NH₃ and two alkanes, which it binds too weakly or not at all. In rev-vdW-DF2, 7 differences between them of over 0.2 eV (0.61 on average) were 25% off, and 100% had the right sign. So rev-vdW-DF2 missed our pass mark (0.2 eV and 25%, with differences under 50% off and 85% right in sign). Trends between faces are barely tested. No measured case had a halogen, a precursor or a large ligand, or was on Mo or a compound."], "this_network": {"fragments": 74, "steps": {"with a saddle": 98, "with no saddle on their lowest proposed path": 2, "with an estimated top": 3, "dropped, since a fragment of theirs falls apart by itself": 2, "left out for want of a value": 1}, "layers": 14, "left_out": ["SiCl* + H* → HCl* + Si*"]}, "how_steps_are_given": "Each functional's list is the reaction energy and the barrier (electronic, in eV), and log10 of the rate constant per second at 200, 300 and 400 °C. All are for the bare face, and count from reactants that lie apart, so crowding changes them. A rate is the constant times each reactant's coverage, and a landing's is for one site at its dose's pressure. The bonds and the prefactor are rev-vdW-DF2's, and the prefactor goes with the electronic barrier at 300 °C. The lists of fastest steps rank only scissions, chosen transfers and desorption, and not additions or most other reverse steps, which may be faster.", "cycle": {"simulation": "rev-vdW-DF2's at 450 °C", "outcome": "self-limited growth, off the film's composition, with solid C favoured", "its last cycle's balance for each Hf atom, to two figures, without traces but with side reactions, which an endless supply of gas can make huge": "4 HfCpCl3(g) + 7.3 H2(g) + 1.9 SiH4(g) → 0.94 HfSi2(s) + 0.052 HfSi(s) + 3 HfCl4(g) + 3.1 C2H4(g) + 4.2 C2H2(g) + 5.4 CH4(g)", "route": "One closed route along that cycle's net flows, for one unit of HfSi2. Others run beside it, so its net reaction needn't be the balance.", "net": {"reaction": "4 HfCpCl3(g) + 1/2 H2(g) + 2 SiH4(g) → HfSi2(s) + 3 HfCl4(g) + 17/2 C2H2(g) + 3 CH4(g)", "electronic energy, and free energy at 200, 300 and 400 °C with each gas at 1 bar, in eV": {"rev-vdW-DF2": [17.76, 11.29, 10.01, 8.72], "r²SCAN+rVV10": [18.84, 12.37, 11.09, 9.8], "optB88-vdW": [17.63, 11.16, 9.88, 8.59], "RPBE": [15.3, 8.84, 7.55, 6.26]}, "agreement": "The functionals agree on the sign at 300 °C, where they differ by up to 3.54 eV, or 37% of its mean size."}, "doses": [{"dose": "HfCpCl3", "sum": "4 HfCpCl3(g) → 3 HfCl4(g) + Hf(cyclo[CCHCHCHCH])* + 9/2 C2H2(g) + 7/2 H2(g) + 3 C2*", "steps": [{"step": "HfCpCl3(g) → HfCpCl3*", "times": "4", "rev-vdW-DF2": [-2.38, 0.0, 3.6, 3.6, 3.6], "r²SCAN+rVV10": [-2.48, 0.0, 3.6, 3.6, 3.6], "optB88-vdW": [-2.4, 0.0, 3.6, 3.6, 3.6], "RPBE": [-0.47, 0.0, 1.7, 1.1, 0.7]}, {"step": "HfCpCl3* → HfCpCl2* + Cl*", "rev-vdW-DF2": [-0.31, 0.38, 8.9, 9.5, 10.0], "r²SCAN+rVV10": [-0.36, 0.45, 8.1, 8.9, 9.5], "optB88-vdW": [-0.34, 0.41, 8.5, 9.2, 9.7], "RPBE": [-0.62, 0.53, 7.2, 8.2, 8.8], "bonds_at_the_saddle": "Hf–Cl 3.20 Å", "log10_prefactor": 12.8}, {"step": "HfCpCl3* → Hf(cyclo[CCHCHCHCH])Cl3* + H*", "times": "3", "rev-vdW-DF2": [0.04, 0.96, 4.8, 6.3, 7.3], "r²SCAN+rVV10": [0.12, 0.91, 5.2, 6.6, 7.6], "optB88-vdW": [0.15, 0.95, 4.8, 6.3, 7.3], "RPBE": [0.54, 0.89, 5.5, 6.8, 7.8], "bonds_at_the_saddle": "C–H 1.59 Å", "log10_prefactor": 14.7}, {"step": "Hf(cyclo[CCHCHCHCH])Cl3* → HfCl3* + cyclo[CCHCHCHCH]*", "times": "3", "rev-vdW-DF2": [-0.07, 0.32, 9.3, 9.9, 10.3], "r²SCAN+rVV10": [-0.15, 0.34, 9.1, 9.7, 10.2], "optB88-vdW": [-0.08, 0.28, 9.7, 10.2, 10.6], "RPBE": [-0.49, 0.08, 11.8, 12.0, 12.1], "bonds_at_the_saddle": "Hf–C 3.92 Å", "log10_prefactor": 12.7}, {"step": "HfCpCl2* → HfCpCl* + Cl*", "rev-vdW-DF2": [0.42, 0.61, 6.3, 7.4, 8.2], "r²SCAN+rVV10": [0.49, 0.71, 5.2, 6.5, 7.4], "optB88-vdW": [0.45, 0.66, 5.8, 7.0, 7.8], "RPBE": [0.38, 0.76, 4.7, 6.0, 7.0], "bonds_at_the_saddle": "Hf–Cl 3.57 Å", "log10_prefactor": 12.7}, {"step": "HfCpCl* → Hf(Cp)* + Cl*", "rev-vdW-DF2": [0.94, 1.25, 0.0, 2.3, 4.0], "r²SCAN+rVV10": [1.08, 1.39, -1.5, 1.1, 2.9], "optB88-vdW": [0.91, 1.23, 0.3, 2.5, 4.2], "RPBE": [0.8, 1.1, 1.5, 3.6, 5.1], "bonds_at_the_saddle": "Hf–Cl 3.47 Å", "log10_prefactor": 13.3}, {"step": "Hf(Cp)* → Hf(cyclo[CCHCHCHCH])* + H*", "rev-vdW-DF2": [0.33, 0.95, 3.8, 5.4, 6.4], "r²SCAN+rVV10": [0.35, 1.0, 3.3, 4.9, 6.1], "optB88-vdW": [0.44, 1.0, 3.3, 4.9, 6.0], "RPBE": [0.77, 1.07, 2.6, 4.3, 5.5], "bonds_at_the_saddle": "C–H 1.63 Å", "log10_prefactor": 13.7}, {"step": "cyclo[CCHCHCHCH]* → CHCHCHCHC*", "times": "3", "rev-vdW-DF2": [0.33, 1.84, -5.3, -2.0, 0.4], "r²SCAN+rVV10": [0.29, 1.92, -6.0, -2.6, -0.2], "optB88-vdW": [0.33, 1.85, -5.3, -2.0, 0.3], "RPBE": [0.52, 1.93, -6.1, -2.7, -0.3], "bonds_at_the_saddle": "C–C 2.06 Å", "log10_prefactor": 14.2}, {"step": "CHCHCHCHC* → CHCHC* + C2H2*", "times": "3", "rev-vdW-DF2": [0.32, 1.6, -3.6, -0.7, 1.3], "r²SCAN+rVV10": [0.33, 1.69, -4.6, -1.6, 0.6], "optB88-vdW": [0.37, 1.67, -4.4, -1.4, 0.7], "RPBE": [0.47, 1.75, -5.2, -2.1, 0.1], "bonds_at_the_saddle": "C–C 1.87 Å", "log10_prefactor": 13.3}, {"step": "HfCl3* + Cl* → HfCl4*", "times": "3", "rev-vdW-DF2": [-0.08, 0.32, 8.3, 8.9, 9.3], "r²SCAN+rVV10": [-0.07, 0.35, 7.9, 8.5, 9.0], "optB88-vdW": [-0.05, 0.33, 8.2, 8.8, 9.2], "RPBE": [0.21, 0.66, 4.7, 5.9, 6.7], "bonds_at_the_saddle": "Hf–Cl 3.12 Å", "log10_prefactor": 11.6}, {"step": "HfCl4* → HfCl4(g)", "times": "3", "rev-vdW-DF2": [2.69, 2.69, -10.3, -5.5, -2.2], "r²SCAN+rVV10": [2.87, 2.87, -12.2, -7.1, -3.5], "optB88-vdW": [2.71, 2.71, -10.5, -5.6, -2.3], "RPBE": [1.09, 1.09, 6.8, 8.6, 9.8], "log10_prefactor": 18.2}, {"step": "CHCHC* → CHC* + CH*", "times": "3", "rev-vdW-DF2": [0.7, 1.68, -3.4, -0.3, 1.8], "r²SCAN+rVV10": [0.64, 1.76, -4.2, -1.1, 1.2], "optB88-vdW": [0.69, 1.66, -3.2, -0.2, 1.9], "RPBE": [0.67, 1.62, -2.7, 0.2, 2.2], "bonds_at_the_saddle": "C–C 2.09 Å", "log10_prefactor": 14.4}, {"step": "CHC* → C2* + H*", "times": "3", "rev-vdW-DF2": [0.2, 1.01, 3.7, 5.4, 6.6], "r²SCAN+rVV10": [0.22, 1.11, 2.7, 4.5, 5.9], "optB88-vdW": [0.2, 1.0, 3.8, 5.5, 6.7], "RPBE": [0.35, 1.17, 2.1, 4.0, 5.4], "bonds_at_the_saddle": "C–H 1.87 Å", "log10_prefactor": 14.3}, {"step": "2 CH* → C2H2*", "times": "3/2", "rev-vdW-DF2": [-0.03, 1.25, -0.3, 2.0, 3.6], "r²SCAN+rVV10": [0.04, 1.36, -1.5, 1.1, 2.8], "optB88-vdW": [0.06, 1.3, -0.9, 1.5, 3.2], "RPBE": [0.01, 1.3, -0.9, 1.6, 3.3], "bonds_at_the_saddle": "C–C 2.31 Å", "log10_prefactor": 13.0}, {"step": "C2H2* → C2H2(g)", "times": "9/2", "rev-vdW-DF2": [2.41, 2.41, -8.0, -3.6, -0.6], "r²SCAN+rVV10": [2.57, 2.57, -9.7, -5.0, -1.7], "optB88-vdW": [2.29, 2.29, -6.7, -2.5, 0.4], "RPBE": [1.61, 1.61, 0.5, 3.4, 5.4], "log10_prefactor": 17.6}, {"step": "2 H* → H2*", "times": "7/2", "rev-vdW-DF2": [0.09, 0.67, 6.5, 7.7, 8.6], "r²SCAN+rVV10": [0.1, 0.71, 6.1, 7.4, 8.3], "optB88-vdW": [0.05, 0.66, 6.6, 7.8, 8.6], "RPBE": [-0.03, 0.62, 7.1, 8.2, 9.0], "bonds_at_the_saddle": "H–H 1.29 Å", "log10_prefactor": 13.6}, {"step": "H2* → H2(g)", "times": "7/2", "rev-vdW-DF2": [0.38, 0.38, 11.0, 11.6, 11.9], "r²SCAN+rVV10": [0.44, 0.44, 10.4, 11.1, 11.5], "optB88-vdW": [0.37, 0.37, 11.2, 11.7, 12.1], "RPBE": [0.18, 0.18, 13.0, 13.1, 13.1], "log10_prefactor": 14.9}]}, {"dose": "SiH4", "sum": "HfSi(s) + 2 SiH4(g) → HfSi2(s) + 4 H2(g) + Si*", "steps": [{"step": "SiH4(g) → SiH4*", "times": "2", "rev-vdW-DF2": [-1.21, 0.0, 5.2, 5.1, 5.1], "r²SCAN+rVV10": [-1.31, 0.0, 5.2, 5.1, 5.1], "optB88-vdW": [-1.14, 0.0, 5.2, 5.1, 5.1], "RPBE": [-0.58, 0.0, 5.2, 5.1, 5.1]}, {"step": "SiH4* → SiH3* + H*", "times": "2", "rev-vdW-DF2": [-0.03, 0.19, 11.7, 11.9, 12.2], "r²SCAN+rVV10": [-0.05, 0.22, 11.4, 11.7, 12.0], "optB88-vdW": [0.04, 0.22, 11.4, 11.8, 12.0], "RPBE": [0.07, 0.23, 11.3, 11.7, 11.9], "bonds_at_the_saddle": "Si–H 1.89 Å", "log10_prefactor": 13.7}, {"step": "SiH3* → SiH2* + H*", "times": "2", "rev-vdW-DF2": [0.03, 0.23, 11.2, 11.6, 11.8], "r²SCAN+rVV10": [0.08, 0.27, 10.9, 11.3, 11.6], "optB88-vdW": [0.03, 0.26, 10.9, 11.3, 11.6], "RPBE": [0.07, 0.25, 11.0, 11.4, 11.6], "bonds_at_the_saddle": "Si–H 1.98 Å", "log10_prefactor": 13.6}, {"step": "SiH2* → SiH* + H*", "times": "2", "rev-vdW-DF2": [0.29, 0.57, 7.9, 8.9, 9.6], "r²SCAN+rVV10": [0.37, 0.62, 7.4, 8.5, 9.2], "optB88-vdW": [0.31, 0.6, 7.6, 8.6, 9.3], "RPBE": [0.38, 0.58, 7.8, 8.8, 9.5], "bonds_at_the_saddle": "Si–H 2.15 Å", "log10_prefactor": 13.9}, {"step": "SiH* → Si* + H*", "times": "2", "rev-vdW-DF2": [-0.11, 0.29, 10.8, 11.2, 11.5], "r²SCAN+rVV10": [-0.16, 0.29, 10.7, 11.1, 11.5], "optB88-vdW": [-0.02, 0.39, 9.7, 10.3, 10.8], "RPBE": [-0.07, 0.35, 10.1, 10.7, 11.1], "bonds_at_the_saddle": "Si–H 1.92 Å", "log10_prefactor": 13.7}, {"step": "HfSi(s) + Si* → HfSi2(s)", "reaction_energy_eV": {"rev-vdW-DF2": -0.21, "r²SCAN+rVV10": -0.19, "optB88-vdW": -0.21, "RPBE": -0.19}}, {"step": "2 H* → H2*", "times": "4", "values": "as above"}, {"step": "H2* → H2(g)", "times": "4", "values": "as above"}]}, {"dose": "H2", "sum": "Hf(cyclo[CCHCHCHCH])* + 8 H2(g) + 3 C2* + Si* → HfSi(s) + 4 C2H2(g) + 3 CH4(g)", "steps": [{"step": "H2(g) → H2*", "times": "8", "rev-vdW-DF2": [-0.38, 0.0, 5.8, 5.7, 5.7], "r²SCAN+rVV10": [-0.44, 0.0, 5.8, 5.7, 5.7], "optB88-vdW": [-0.37, 0.0, 5.8, 5.7, 5.7], "RPBE": [-0.18, 0.0, 5.5, 5.4, 5.4]}, {"step": "H2* → 2 H*", "times": "8", "rev-vdW-DF2": [-0.09, 0.58, 7.4, 8.3, 8.9], "r²SCAN+rVV10": [-0.1, 0.61, 7.2, 8.1, 8.7], "optB88-vdW": [-0.05, 0.62, 7.1, 8.0, 8.7], "RPBE": [0.03, 0.65, 6.7, 7.7, 8.4], "bonds_at_the_saddle": "H–H 1.29 Å", "log10_prefactor": 13.4}, {"step": "Hf(cyclo[CCHCHCHCH])* + H* → Hf(Cp)*", "rev-vdW-DF2": [-0.33, 0.62, 6.4, 7.6, 8.4], "r²SCAN+rVV10": [-0.35, 0.65, 6.1, 7.4, 8.2], "optB88-vdW": [-0.44, 0.56, 7.1, 8.1, 8.9], "RPBE": [-0.77, 0.29, 9.9, 10.5, 10.9], "bonds_at_the_saddle": "C–H 1.63 Å", "log10_prefactor": 13.1}, {"step": "Hf(Cp)* → Hf* + (Cp)*", "rev-vdW-DF2": [1.49, 2.06, -8.5, -4.7, -2.0], "r²SCAN+rVV10": [1.83, 2.36, -11.7, -7.4, -4.3], "optB88-vdW": [1.45, 1.99, -7.7, -4.1, -1.5], "RPBE": [1.68, 2.19, -9.9, -5.8, -3.0], "bonds_at_the_saddle": "Hf–C 3.37 Å", "log10_prefactor": 13.4}, {"step": "(Cp)* → cyclo[CCHCHCHCH]* + H*", "rev-vdW-DF2": [0.02, 1.38, -0.3, 1.9, 3.5], "r²SCAN+rVV10": [-0.01, 1.49, -1.5, 0.9, 2.7], "optB88-vdW": [0.13, 1.5, -1.7, 0.8, 2.6], "RPBE": [0.35, 1.67, -3.5, -0.7, 1.3], "bonds_at_the_saddle": "C–H 1.59 Å", "log10_prefactor": 14.0}, {"step": "cyclo[CCHCHCHCH]* → CHCHCHCHC*", "values": "as above"}, {"step": "CHCHCHCHC* → CHCHCHC* + CH*", "rev-vdW-DF2": [0.11, 1.11, 1.9, 3.9, 5.2], "r²SCAN+rVV10": [0.07, 1.13, 1.7, 3.7, 5.1], "optB88-vdW": [0.1, 1.11, 1.8, 3.8, 5.2], "RPBE": [0.13, 1.18, 1.1, 3.2, 4.7], "bonds_at_the_saddle": "C–C 2.24 Å", "log10_prefactor": 13.6}, {"step": "CHCHCHC* → CHCHC* + CH*", "rev-vdW-DF2": [0.25, 1.31, -0.2, 2.1, 3.7], "r²SCAN+rVV10": [0.22, 1.42, -1.5, 1.1, 2.9], "optB88-vdW": [0.21, 1.28, 0.1, 2.4, 4.0], "RPBE": [0.33, 1.44, -1.6, 0.9, 2.8], "bonds_at_the_saddle": "C–C 2.10 Å", "log10_prefactor": 13.6}, {"step": "CHCHC* → CHC* + CH*", "values": "as above"}, {"step": "C2* + H* → CHC*", "times": "3", "rev-vdW-DF2": [-0.2, 0.82, 4.8, 6.3, 7.4], "r²SCAN+rVV10": [-0.22, 0.89, 4.1, 5.7, 6.9], "optB88-vdW": [-0.2, 0.8, 5.0, 6.5, 7.5], "RPBE": [-0.35, 0.82, 4.8, 6.3, 7.4], "bonds_at_the_saddle": "C–H 1.87 Å", "log10_prefactor": 13.5}, {"step": "CHC* + H* → C2H2*", "times": "4", "rev-vdW-DF2": [-0.55, 0.74, 6.0, 7.4, 8.4], "r²SCAN+rVV10": [-0.55, 0.89, 4.4, 6.0, 7.2], "optB88-vdW": [-0.54, 0.67, 6.7, 7.9, 8.8], "RPBE": [-0.58, 0.76, 5.8, 7.2, 8.2], "bonds_at_the_saddle": "C–H 2.06 Å", "log10_prefactor": 13.9}, {"step": "C2H2* → C2H2(g)", "times": "4", "values": "as above"}, {"step": "CH* + H* → CH2*", "times": "3", "rev-vdW-DF2": [-0.26, 0.71, 5.6, 6.9, 7.9], "r²SCAN+rVV10": [-0.28, 0.78, 4.9, 6.4, 7.4], "optB88-vdW": [-0.25, 0.75, 5.2, 6.6, 7.6], "RPBE": [-0.31, 0.68, 5.9, 7.2, 8.1], "bonds_at_the_saddle": "C–H 1.73 Å", "log10_prefactor": 13.2}, {"step": "CH2* + H* → CH3*", "times": "3", "rev-vdW-DF2": [0.16, 0.98, 2.7, 4.5, 5.8], "r²SCAN+rVV10": [0.17, 1.08, 1.7, 3.7, 5.1], "optB88-vdW": [0.16, 1.01, 2.4, 4.3, 5.6], "RPBE": [0.04, 0.94, 3.2, 4.9, 6.1], "bonds_at_the_saddle": "C–H 1.71 Å", "log10_prefactor": 13.1}, {"step": "CH3* + H* → CH4*", "times": "3", "rev-vdW-DF2": [-0.56, 0.55, 8.2, 9.2, 10.0], "r²SCAN+rVV10": [-0.59, 0.57, 8.0, 9.0, 9.8], "optB88-vdW": [-0.64, 0.49, 8.8, 9.7, 10.4], "RPBE": [-0.9, 0.29, 10.9, 11.5, 11.9], "bonds_at_the_saddle": "C–H 1.72 Å", "log10_prefactor": 14.1}, {"step": "CH4* → CH4(g)", "times": "3", "rev-vdW-DF2": [0.3, 0.3, 11.5, 11.9, 12.1], "r²SCAN+rVV10": [0.36, 0.36, 10.8, 11.3, 11.6], "optB88-vdW": [0.32, 0.32, 11.3, 11.7, 12.0], "RPBE": [-0.07, 0.0, 13.0, 13.1, 13.1], "log10_prefactor": 14.5}, {"step": "Hf* → Hf(s)", "reaction_energy_eV": {"rev-vdW-DF2": -1.46, "r²SCAN+rVV10": -1.71, "optB88-vdW": -1.49, "RPBE": -1.51}}, {"step": "1/2 Hf(s) + Si* → 1/2 HfSi2(s)", "times": "2", "reaction_energy_eV": {"rev-vdW-DF2": -0.97, "r²SCAN+rVV10": -1.07, "optB88-vdW": -0.96, "RPBE": -0.96}}, {"step": "HfSi2(s) → HfSi(s) + Si*", "reaction_energy_eV": {"rev-vdW-DF2": 0.21, "r²SCAN+rVV10": 0.19, "optB88-vdW": 0.21, "RPBE": 0.19}}]}]}, "competing_reactions": {"fastest_steps_of_each_reactant_and_ligand": {"HfCpCl3*": [{"step": "HfCpCl3* → HfCpCl2* + Cl*", "values": "as above"}, {"step": "HfCpCl3* → HfCl3* + (Cp)*", "note": "Its top is the highest of several saddles.", "rev-vdW-DF2": [-0.05, 0.75, 6.0, 7.3, 8.2], "r²SCAN+rVV10": [-0.01, 0.83, 5.1, 6.6, 7.6], "optB88-vdW": [-0.06, 0.71, 6.4, 7.6, 8.5], "RPBE": [-0.31, 0.82, 5.2, 6.6, 7.6], "bonds_at_the_saddle": "Hf–C 3.24 Å", "log10_prefactor": 13.8}, {"step": "HfCpCl3* → Hf(cyclo[CCHCHCHCH])Cl3* + H*", "values": "as above"}, {"step": "HfCpCl3* → HfCpCl3(g)", "rev-vdW-DF2": [2.38, 2.38, -5.5, -1.2, 1.7], "r²SCAN+rVV10": [2.48, 2.48, -6.5, -2.1, 0.9], "optB88-vdW": [2.4, 2.4, -5.7, -1.4, 1.5], "RPBE": [0.47, 0.47, 13.0, 13.1, 13.1], "log10_prefactor": 19.7}], "SiH4*": [{"step": "SiH4* → SiH3* + H*", "values": "as above"}, {"step": "SiH4* → SiH4(g)", "rev-vdW-DF2": [1.21, 1.21, 3.8, 5.9, 7.4], "r²SCAN+rVV10": [1.31, 1.31, 2.8, 5.1, 6.7], "optB88-vdW": [1.14, 1.14, 4.6, 6.6, 8.0], "RPBE": [0.58, 0.58, 10.5, 11.5, 12.1], "log10_prefactor": 16.6}, {"step": "SiH4* + Cl* → SiH3* + Cl* + H*", "note": "Its top isn't a converged saddle, but is held where a learned potential's was. No minimum was found for HCl*, whose pieces stand for it.", "rev-vdW-DF2": [-0.03, 1.96, -6.7, -3.2, -0.7], "r²SCAN+rVV10": [-0.05, 2.1, -8.3, -4.4, -1.7], "optB88-vdW": [0.04, 2.04, -7.6, -3.9, -1.3], "RPBE": [0.07, 2.02, -7.5, -3.8, -1.2], "log10_prefactor": 14.0}], "H2*": [{"step": "H2* → H2(g)", "values": "as above"}, {"step": "H2* → 2 H*", "values": "as above"}, {"step": "H2* + Cl* → Cl* + 2 H*", "note": "No minimum was found for HCl*, whose pieces stand for it.", "rev-vdW-DF2": [-0.09, 1.49, -2.6, 0.1, 1.9], "r²SCAN+rVV10": [-0.1, 1.54, -3.1, -0.3, 1.6], "optB88-vdW": [-0.05, 1.58, -3.6, -0.7, 1.3], "RPBE": [0.03, 1.55, -3.2, -0.5, 1.5], "bonds_at_the_saddle": "H–H 1.56 Å, H–Cl 1.34 Å", "log10_prefactor": 13.2}], "(Cp)*": [{"step": "(Cp)* → cyclo[CCHCHCHCH]* + H*", "values": "as above"}]}, "the_precursor_alone": {"about": "One dose and purge of the precursor on the clean face at 400 °C, in rev-vdW-DF2's simulation.", "gases_given_off_less_taken_up_per_nm2": {"HfCpCl3(g)": -3.5, "HfCl4(g)": 2.7, "H2(g)": 2.3, "C2H2(g)": 0.12}, "left_on_each_nm2": {"CHCHCHC*": 1.5, "Hf(cyclo[CCHCHCHCH])*": 0.89, "cyclo[CCHCHCHCH]*": 0.82, "CHCHC*": 0.75, "C2*": 0.28, "Si*": 0.06}, "one_of_its_routes": "HfCpCl3(g) → 3/4 HfCl4(g) + 1/4 Hf(cyclo[CCHCHCHCH])* + 3/4 cyclo[CCHCHCHCH]* + 1/2 H2(g)", "steps": [{"step": "HfCpCl3(g) → HfCpCl3*", "values": "as above"}, {"step": "HfCpCl3* → HfCpCl2* + Cl*", "times": "1/4", "values": "as above"}, {"step": "HfCpCl3* → Hf(cyclo[CCHCHCHCH])Cl3* + H*", "times": "3/4", "values": "as above"}, {"step": "Hf(cyclo[CCHCHCHCH])Cl3* → HfCl3* + cyclo[CCHCHCHCH]*", "times": "3/4", "values": "as above"}, {"step": "HfCpCl2* → HfCpCl* + Cl*", "times": "1/4", "values": "as above"}, {"step": "HfCpCl* → Hf(Cp)* + Cl*", "times": "1/4", "values": "as above"}, {"step": "Hf(Cp)* → Hf(cyclo[CCHCHCHCH])* + H*", "times": "1/4", "values": "as above"}, {"step": "HfCl3* + Cl* → HfCl4*", "times": "3/4", "values": "as above"}, {"step": "HfCl4* → HfCl4(g)", "times": "3/4", "values": "as above"}, {"step": "2 H* → H2*", "times": "1/2", "values": "as above"}, {"step": "H2* → H2(g)", "times": "1/2", "values": "as above"}]}, "by_thermodynamics": {"about": "Each reactant's most favourable overall reaction by itself or with the film, whatever its rate, among the calculated solids and this network's gases, by rev-vdW-DF2's free energy at 300 °C.", "HfCpCl3": {"reaction": "19/2 HfSi(s) + HfCpCl3(g) → 19/4 HfSi2(s) + 5 HfC(s) + 3/4 HfCl4(g) + 5/2 H2(g)", "electronic energy, and free energy at 200, 300 and 400 °C with each gas at 1 bar, in eV": {"rev-vdW-DF2": [-2.55, -4.45, -4.69, -4.94], "r²SCAN+rVV10": [-2.23, -4.13, -4.37, -4.62], "optB88-vdW": [-2.9, -4.8, -5.04, -5.3], "RPBE": [-0.6, -2.5, -2.74, -3.0]}, "agreement": "The functionals agree on the sign at 300 °C, where they differ by up to 2.30 eV, or 55% of its mean size."}, "SiH4": {"reaction": "HfSi(s) + SiH4(g) → HfSi2(s) + 2 H2(g)", "electronic energy, and free energy at 200, 300 and 400 °C with each gas at 1 bar, in eV": {"rev-vdW-DF2": [-0.3, -0.83, -0.92, -1.03], "r²SCAN+rVV10": [-0.18, -0.71, -0.81, -0.91], "optB88-vdW": [-0.16, -0.69, -0.79, -0.89], "RPBE": [-0.02, -0.55, -0.64, -0.74]}, "agreement": "The functionals agree on the sign at 300 °C, where they differ by up to 0.28 eV, or 35% of its mean size."}, "H2": "none"}, "decomposition_in_the_gas": {"method": "Single points in Gaussian bases in our DFT code, on PBE0-D3(BJ) structures, for the single steps that a search with the learned potential OrbMol-v2 found likeliest. Saddles have transition-state theory's rates, and bonds that break without one a ceiling, from rejoining at every collision. The rates are for 10 Pa of the vapour in 100 Pa of N2, and are forward ones alone, so less is lost where the products rejoin. Surfaces, chains and routes of several steps aren't counted, and can be far faster. Against 5 measured rates of silanes' and aluminium alkyls' eliminations at high pressure, the rates were off by a mean factor of 18.1 in ωB97M-V, 19.8 in PBE0-D3(BJ) and 86.0 in r²SCAN-D4. As free-energy barriers, in ωB97M-V, 8 differences between them of over 0.2 eV (0.68 on average) were 29% off, and 100% had the right sign. So ωB97M-V missed our pass mark (tenfold, with differences under 50% off and 85% right in sign). No transition metal's rate was checked, nor the slowing at low pressure. These rates aren't in the simulation.", "HfCpCl3": {"fastest_at_400_°C": "HfCpCl3 → HfCl3 + Cp", "log10 of a ceiling on the calculated channels' forward rate per second at 200, 300 and 400 °C": {"ωB97M-V": [-28.7, -20.4, -14.6], "PBE0-D3(BJ)": [-27.5, -19.4, -13.7], "r²SCAN-D4": [-26.0, -18.2, -12.7], "ωB97M(2)": [-30.4, -21.8, -15.7], "CCSD(T)": [-29.0, -20.6, -14.7]}}, "SiH4": {"fastest_at_400_°C": "SiH4 → SiH2 + H2", "doubts": ["This molecule is one of the check's. At 837 °C and high pressure, ωB97M-V's rate for single molecules is 7.4 times too slow."], "log10 of the calculated channels' forward rate per second at 200, 300 and 400 °C": {"ωB97M-V": [-13.9, -9.4, -6.3], "PBE0-D3(BJ)": [-14.8, -10.2, -6.9], "r²SCAN-D4": [-15.2, -10.5, -7.2], "ωB97M(2)": [-14.9, -10.2, -7.0], "CCSD(T)": [-14.4, -9.8, -6.7]}}, "H2": {"fastest_at_400_°C": "H2 → 2 H", "log10 of a ceiling on the calculated channels' forward rate per second at 200, 300 and 400 °C": {"ωB97M-V": [-39.8, -31.6, -25.8], "PBE0-D3(BJ)": [-38.0, -30.1, -24.5], "r²SCAN-D4": [-39.4, -31.3, -25.6], "ωB97M(2)": [-39.8, -31.6, -25.8], "CCSD(T)": [-40.2, -31.9, -26.1]}}}}, "simulated_growth": {"about": "Simulated every 25 °C. Growth is the metal's atoms a nm² in the last cycle, and counts from 0.15. It's unlimited, as in chemical vapour deposition, if it's over 30 or if a dose of the precursor by itself still deposits over a quarter as much after 200 to 1,900 s of it, on the shared steps, which lack any traps or routes that this cycle's add. That deposit may then still be changing, by tenfold or more. What one reactant deposits otherwise is named at about that share, and etching is a net loss of the metal. Such rates assume an endless supply of gas. Self-limited growth needn't be saturated, since the cycle may clear the residues that stop a reactant by itself. A window is where growth is self-limited, the metal's share of the deposit is within 9 at.% of the film's, the precursor doesn't go on depositing with its residues, and no foreign solid is named. One is named only if it's favoured at the end of every dose (in unlimited growth, of the precursor's), among the elements and the incomplete set of compounds, nearly all binary, that were calculated. The face also has to hold over one atom a nm² of each of its foreign elements, even if only in whole ligands, so a solid may be favoured within a window too. Of several, the one that gains most for each of its atoms is named, though another may be more stable. Where the cycles swing, and no solid passes that test in all of them, one that passes it in over half of them is named. All four functionals put every checked deposition from a halide, a carbonyl or RuO4 too far uphill, by about half of its enthalpy's mean size, so a lack of growth, or etching, may be false even where they agree.", "doubt": "The precursor's carbon has no sink in the model's main runs, so any that stays shuts the face, and limits the growth by assumption. A lack of deposition by the precursor alone, or a window's upper end, is therefore no sign that it's stable. In the other limit, if its carbon can also become graphite with no barrier, which may be too easy, the precursor alone first goes on depositing at 575 °C in rev-vdW-DF2. Only bare C atoms and chains become graphite, so any other fragments can jam the face, and delay that by over 100 K.", "rev-vdW-DF2": {"outcomes": {"50 °C": "no growth of HfSi", "75 to 425 °C": "no growth of HfSi, with solid SiC favoured", "450 to 550 °C": "self-limited growth, off the film's composition, with solid C favoured", "575 to 650 °C": "self-limited growth, off the film's composition"}, "°C": [100, 150, 200, 250, 300, 350, 400], "Hf in a cycle": [0, 0, 0, 0, 0, 0, 0.033], "Si in a cycle": [0, 0, 0, 0, 0, 0.0065, 0.066], "Hf from the precursor alone, with no sink for its carbon": [0, 0, 0, 0, 0, 0, 0], "Hf from the precursor alone, if its residues can form solids, and its carbon graphite, with no barrier": [0, 0, 0, 0, 0, 0, 0], "C left in broken ligands by its first dose": [4.7, 5.9, 7.2, 7.6, 9.2, 14, 18], "at_400_°C_where_the_cycles_give_no_growth": {"left_on_each_nm2": {"Si*": 15, "Hf(cyclo[CCHCHCHCH])*": 3.6}, "most_limiting_step": "Hf(Cp)* → Hf* + (Cp)*, in the dose and purge of H2. Its barrier on the bare face is 2.06 eV. Made ten times faster both ways, it raises the growth a few cycles later from 0.033 to 0.26, the most of 23 tried that pile up no residue. Over the last 20 of 200 more cycles the mean growth is 0.25 with that haste, and 0.033 without. It makes a bare adatom, which real growth may not need."}}, "r²SCAN+rVV10": {"outcomes": {"50 to 75 °C": "no growth of HfSi", "100 to 525 °C": "no growth of HfSi, with solid SiC favoured", "550 to 650 °C": "self-limited growth, off the film's composition, with solid SiC favoured"}, "°C": [100, 150, 200, 250, 300, 350, 400], "Hf in a cycle": [0, 0, 0, 0, 0, 0, 0], "Si in a cycle": [0, 0, 0, 0, 0, 0, 0], "Hf from the precursor alone, with no sink for its carbon": [0, 0, 0, 0, 0, 0, 0], "Hf from the precursor alone, if its residues can form solids, and its carbon graphite, with no barrier": [0, 0, 0, 0, 0, 0, 0], "C left in broken ligands by its first dose": [4.6, 4.8, 6.2, 7.2, 7.4, 8.2, 12], "at_400_°C_where_the_cycles_give_no_growth": {"left_on_each_nm2": {"Si*": 15, "Hf(cyclo[CCHCHCHCH])*": 3.8}, "most_limiting_step": "Hf(Cp)* → Hf* + (Cp)*, in the dose and purge of H2. Its barrier on the bare face is 2.36 eV. Made ten times faster both ways, it raises the growth a few cycles later from 0.00046 to 0.0046, the most of 30 tried that pile up no residue. Over the last 20 of 200 more cycles the mean growth is 0.0046 with that haste, and 0.00046 without. It makes a bare adatom, which real growth may not need."}}, "optB88-vdW": {"outcomes": {"50 °C": "no growth of HfSi", "75 to 375 °C": "no growth of HfSi, with solid SiC favoured", "400 °C": "self-limited growth, off the film's composition, with solid SiC favoured", "425 to 500 °C": "self-limited growth, off the film's composition, with solid C favoured", "525 to 650 °C": "self-limited growth, off the film's composition"}, "°C": [100, 150, 200, 250, 300, 350, 400], "Hf in a cycle": [0, 0, 0, 0, 0, 0.043, 0.27], "Si in a cycle": [0, 0, 0, 0, 0, 0.086, 0.51], "Hf from the precursor alone, with no sink for its carbon": [0, 0, 0, 0, 0, 0, 0], "Hf from the precursor alone, if its residues can form solids, and its carbon graphite, with no barrier": [0, 0, 0, 0, 0, 0, 0], "still_changing_in_the_last_cycle": "350 °C", "C left in broken ligands by its first dose": [4.6, 5.3, 7.1, 7.3, 7.7, 9.8, 16], "at_375_°C_where_the_cycles_give_no_growth": {"left_on_each_nm2": {"Si*": 15, "Hf(cyclo[CCHCHCHCH])*": 3.0, "C2*": 0.083}, "most_limiting_step": "Hf(Cp)* → Hf* + (Cp)*, in the dose and purge of H2. Its barrier on the bare face is 1.99 eV. Made ten times faster both ways, it raises the growth a few cycles later from 0.11 to 0.36, the most of 26 tried that pile up no residue. Over the last 20 of 200 more cycles the mean growth is 0.34 with that haste, and 0.11 without. It makes a bare adatom, which real growth may not need."}}, "RPBE": {"outcomes": {"50 to 650 °C": "no growth of HfSi"}, "°C": [100, 150, 200, 250, 300, 350, 400], "Hf in a cycle": [0, 0, 0, 0, 0, 0, 0], "Si in a cycle": [0, 0, 0, 0, 0, 0, 0], "Hf from the precursor alone, with no sink for its carbon": [0, 0, 0, 0, 0, 0, 0], "Hf from the precursor alone, if its residues can form solids, and its carbon graphite, with no barrier": [0, 0, 0, 0, 0, 0, 0], "C left in broken ligands by its first dose": [0, 0, 0, 0, 0.0069, 0.025, 0.041], "at_400_°C_where_the_cycles_give_no_growth": {"left_on_each_nm2": {"Si*": 15}, "most_limiting_step": "None was confirmed. Making (Cp)* → cyclo[CCHCHCHCH]* + H* ten times faster both ways raises the growth a few cycles later from 0.0021 to 0.0032, the most of 32 tried that pile up no residue, but that gain fades. Over the last 20 of 200 more cycles the mean growth is 0.0021 with that haste, and 0.0021 without. No other step was followed so long."}}, "rev-vdW-DF2, if every adsorbate crowds every other": {"50 to 125 °C": "no growth of HfSi", "150 to 175 °C": "no growth of HfSi, with solid SiC favoured", "200 to 275 °C": "no growth of HfSi, with solid C favoured", "300 °C": "no growth of HfSi, with solid SiC favoured", "325 to 350 °C": "no growth of HfSi, with solid C favoured", "375 to 500 °C": "no growth of HfSi, with solid SiC favoured", "525 to 650 °C": "no growth of HfSi"}, "rev-vdW-DF2, if a metal atom can join or leave the film with one halogen, as at a kink": {"50 °C": "no growth of HfSi", "75 to 300 °C": "no growth of HfSi, with solid SiC favoured", "325 °C": "self-limited growth, off the film's composition, with solid SiC favoured", "350 to 425 °C": "no growth of HfSi, with solid SiC favoured", "450 to 550 °C": "self-limited growth, off the film's composition, with solid C favoured", "575 to 650 °C": "self-limited growth, off the film's composition"}}, "one_simulated_cycle": {"about": "Cycle 42 of rev-vdW-DF2's simulation at 450 °C, on each nm². Only the largest amounts are given.", "doses": [{"dose": "HfCpCl3", "gases_given_off_less_taken_up": {"H2(g)": 1.1, "HfCpCl3(g)": -0.79, "HfCl4(g)": 0.59, "C2H2(g)": 0.14}, "left_after_its_purge": {"Si*": 15, "Hf(cyclo[CCHCHCHCH])*": 3.0, "C2*": 0.87, "CHCHC*": 0.21, "CHCHCHC*": 0.09}, "change_in_solids": {}}, {"dose": "SiH4", "gases_given_off_less_taken_up": {"H2(g)": 1.0, "SiH4(g)": -0.38, "C2H2(g)": 0.13}, "left_after_its_purge": {"Si*": 15, "Hf(cyclo[CCHCHCHCH])*": 3.0, "C2*": 1.3}, "change_in_solids": {"HfSi2(s)": 0.29, "HfSi(s)": -0.27}}, {"dose": "H2", "gases_given_off_less_taken_up": {"H2(g)": -3.5, "CH4(g)": 1.1, "C2H4(g)": 0.6, "C2H2(g)": 0.55}, "left_after_its_purge": {"Si*": 15, "Hf(cyclo[CCHCHCHCH])*": 2.9, "C2*": 0.059}, "change_in_solids": {"HfSi(s)": 0.27, "HfSi2(s)": -0.11}}]}, "simulated_window_up_to_400_°C": {"rev-vdW-DF2": "none", "r²SCAN+rVV10": "none", "optB88-vdW": "none", "RPBE": "none", "agreement": "No functional has one.", "rev-vdW-DF2, if every adsorbate crowds every other": "none", "rev-vdW-DF2, if the steps whose tops weren't found have no barrier": "none", "rev-vdW-DF2, if a metal atom can join or leave the film with one halogen, as at a kink": "none", "self-limited growth, without the window's other conditions": {"rev-vdW-DF2": "none", "r²SCAN+rVV10": "none", "optB88-vdW": "400 °C", "RPBE": "none"}}}